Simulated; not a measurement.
{"formula": "Na2ZrSi2O7", "space_group": "P-1", "property": "Seebeck coefficient against doping and temperature", "of": {"carriers": "electrons"}, "method": {"name": "Boltzmann equation at a constant relaxation time, on HSE06's bands with spin–orbit coupling, as our own script fitted them to its levels and r²SCAN's", "program": "The DFT code and BoltzTraP2 26.3.1", "known_error": "In our only tests with gaps over 1 eV in r²SCAN, on three oxides and TiCoSb, whose gaps reach 2.2 eV, it fell short of all 14 measured coefficients, typically by a third. Our checks add no k-points between the lines that a note describes, so a value can occasionally be off by several times what they show, above all where many bands cross near an edge, as in a supercell."}, "notes": ["Each mass is that of one parabolic band with as many electrons and the same conductivity or Seebeck coefficient. The Seebeck mass is null where no such band was found.", "The values without an axis are for grains of all orientations side by side. In so low a symmetry the axes are the conductivity's principal ones, which are found anew at each doping and temperature.", "While one sign of carrier conducts, the coefficient depends on how the relaxation time changes with energy, and not on its length. The second set of values has scattering in proportion to the density of states, which in doped crystals missed measurements by more, nearly always falling short, and sometimes had the wrong sign.", "The highest power factor is sought among the dopings of 10¹⁷ to 10²¹ per cm³ that give the coefficient the carriers' own sign, and leave the Fermi level within 0.5 eV of the gap.", "Doping only moves the Fermi level in the static crystal's bands, which is crude at 10²¹ per cm³. Phonon drag and polarons are left out, and whether the crystal can be so doped or so heated isn't calculated.", "The remaining notes are on the crystal's structure and ground state.", "The gap in r²SCAN is typically 20 to 30% too narrow, by our tests."], "structure": {"cell": {"a": 5.436, "b": 6.579, "c": 8.836, "alpha": 71.28, "beta": 87.13, "gamma": 85.51}, "sites": [["Na", "2i", 0.2426, 0.382, 0.1009], ["Na", "2i", 0.2624, 0.153, 0.5052], ["Zr", "2i", 0.2824, 0.791, 0.2714], ["Si", "2i", 0.1806, 0.5618, 0.664], ["Si", "2i", 0.2737, 0.8509, 0.8542], ["O", "2i", 0.0327, 0.0083, 0.7943], ["O", "2i", 0.1036, 0.5042, 0.3235], ["O", "2i", 0.215, 0.6156, 0.8339], ["O", "2i", 0.2084, 0.7801, 0.5137], ["O", "2i", 0.3358, 0.7812, 0.0412], ["O", "2i", 0.3817, 0.3719, 0.6607], ["O", "2i", 0.4781, 0.0691, 0.2521]], "relaxed_in": "r²SCAN", "starting_structure": "a measured one from the Crystallography Open Database"}, "values": {"net_doping_per_cm3": [1e+18, 1e+19, 1e+20, 1e+21], "seebeck_coefficient_microvolt_per_K": {"300 K": [-428, -237, -82, -4], "600 K": [-532, -336, -157, -41], "900 K": [-628, -430, -241, -90]}, "seebeck_coefficient_with_scattering_by_density_of_states_microvolt_per_K": {"300 K": [-375, -186, -45, 110], "600 K": [-476, -280, -102, 50], "900 K": [-568, -370, -179, -9]}, "seebeck_coefficient_by_axis_microvolt_per_K": {"best conducting": {"300 K": [-432, -242, -91, -5], "600 K": [-542, -346, -168, -45], "900 K": [-636, -438, -248, -92]}, "second": {"300 K": [-428, -237, -80, -13], "600 K": [-530, -334, -155, -45], "900 K": [-627, -430, -240, -92]}, "third": {"300 K": [-423, -231, -69, 17], "600 K": [-518, -321, -140, -26], "900 K": [-613, -416, -226, -81]}}, "conductivity_over_relaxation_time_1e18_per_ohm_m_s": {"300 K": [0.044, 0.43, 3.9, 9.1], "600 K": [0.031, 0.3, 2.4, 7.6], "900 K": [0.013, 0.13, 1.2, 5.5]}, "conductivity_over_relaxation_time_by_axis_1e18_per_ohm_m_s": {"best conducting": {"300 K": [0.052, 0.51, 5.0, 15], "600 K": [0.038, 0.38, 3.2, 11], "900 K": [0.017, 0.17, 1.5, 7.7]}, "second": {"300 K": [0.044, 0.44, 3.9, 8.0], "600 K": [0.031, 0.3, 2.4, 7.3], "900 K": [0.013, 0.13, 1.1, 5.4]}, "third": {"300 K": [0.036, 0.35, 2.9, 4.3], "600 K": [0.023, 0.22, 1.7, 4.3], "900 K": [0.0093, 0.091, 0.79, 3.3]}}, "fermi_level_above_the_conduction_band_bottom_eV": {"300 K": [-0.06, 0.0, 0.12, 0.28], "600 K": [-0.2, -0.08, 0.06, 0.23], "900 K": [-0.4, -0.22, -0.04, 0.16]}, "conductivity_mass_in_electron_masses": {"300 K": [0.64, 0.65, 0.72, 3.1], "600 K": [0.92, 0.94, 1.2, 3.7], "900 K": [2.1, 2.2, 2.4, 5.1]}, "seebeck_mass_in_electron_masses": {"300 K": [0.6, 0.61, 0.62, null], "600 K": [0.67, 0.68, 0.7, 0.69], "900 K": [0.94, 0.95, 0.97, 1.1]}, "highest_power_factor_over_relaxation_time_1e10_W_per_m_K2_s": {"300 K": 3.1, "600 K": 6.1, "900 K": 7.3}, "doping_at_that_power_factor_per_cm3": {"300 K": 4e+19, "600 K": 8e+19, "900 K": 2e+20}, "seebeck_coefficient_at_that_power_factor_microvolt_per_K": {"300 K": -135, "600 K": -170, "900 K": -184}, "gap_of_these_bands_eV": 6.51}, "ground_state": {"method": "r²SCAN", "program": "dft", "energy_above_hull_meV_per_atom": 0, "magnetic_order": "none"}, "notes_on_the_results": {"notes": ["The bands are r²SCAN's, corrected by a fit to HSE06's own levels at 40 k-points. Near the edges the fit misses a point that is left out of it by about 3 meV, on average.", "The bands have a gap of 6.51 eV, against a gap of 5.42 eV in r²SCAN with spin–orbit coupling.", "Within 0.3 eV of their bottom, the conduction bands have minima at Γ (one valley).", "The sums count the calculated bands' states within 1.2 eV of the band edges, with BoltzTraP2's limit on the Fermi function's argument (fd._FD_XMAX) set to 60. For the second set, our script finds the mean squared velocity at each energy in bins of 0.005 meV, on up to eight randomly shifted k-meshes.", "BoltzTraP2 interpolated the bands from 834 k-points that symmetry leaves distinct, and misses further points near the edges by about 1 meV. The crystal's lattice planes lie up to 8.4 Å apart, so each k-point near a band edge was put on a line of 16 across the zone, at right angles to those planes. As a check, the sums were repeated with lines of half as many, and with a Fourier series that is smoother from one line to the next, each time with other random shifts. That changes the given tables of Seebeck coefficients and conductivities by 2% or less, with a coefficient's size taken as at least 86 μV/K and at most 500."]}, "run_times": {"this_property": ["r²SCAN+SOC single point with band energies, 6 runs (24 atoms, 45 k-points): from 25 s (bands at 7 k-points) to 47 s (bands at 64 k-points) on 16 vCPUs (AMD EPYC), summing to 3.9 min.", "Gaussian-process model of a hybrid's correction to the bands, 3 runs: 1 to 4 s each on 4 vCPUs (AMD EPYC), summing to 7 s.", "HSE06+SOC single point with band energies, 3 runs (24 atoms, 18 k-points, light settings): from 65 s to 90 s (both of those: bands at 9 k-points) on 32 vCPUs (AMD EPYC), summing to 3.9 min.", "r²SCAN+SOC single point with band energies, 7 runs (24 atoms, 45 k-points): from 51 s to 3.1 min (both of those: bands at 87 k-points) on 16 vCPUs (Intel Xeon), summing to 16 min.", "BoltzTraP2, band interpolation and Boltzmann transport, 3 runs (24 atoms, 20 bands): from 47 s (566 irreducible k-points) to 50 s (834 irreducible k-points) on 4 vCPUs (AMD EPYC), summing to 2.4 min.", "BoltzTraP2, band interpolation and search for valleys (24 atoms, 20 bands, 232 irreducible k-points): 7 s on 4 vCPUs (AMD EPYC).", "Together these used 7.6 vCPU-hours."]}}